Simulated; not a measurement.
{"formula": "Ca5SnS6", "space_group": "C2/m", "property": "electronic permittivity and Born charges", "method": {"name": "HSE06 perturbation theory, with the ions held, on the structure from r²SCAN", "program": "dft", "known_error": "In our tests of HSE06 on 19 crystals without moments, the electronic permittivity was typically 2% from the measured one, and at worst 35% too low."}, "notes": ["The indices and the reflectance, at normal incidence, hold well below the gap and above the vibrations, and the polarisability is by Clausius and Mossotti's relation. A single permittivity is a mean over directions, and the single index and the reflectance follow from the mean electronic permittivity. The principal indices are listed lowest first, and the birefringence is their spread.", "Tensors have x along a and y in the plane of a and b, and a Born tensor is that of the atom at its site's listed position, with a row for each direction of the field. An element's sites are numbered in the structure's order.", "The structure's stability wasn't tested in HSE06.", "The values leave out spin–orbit coupling.", "The remaining notes are on the crystal's structure and ground state.", "The gap in r²SCAN is typically 20 to 30% too narrow, by our tests."], "values": {"electronic_permittivity": 5.32, "refractive_index": 2.31, "principal_refractive_indices": [2.303, 2.308, 2.31], "birefringence": 0.007, "reflectance_below_the_gap": 0.156, "electronic_polarisability_Å3_per_formula_unit": 39.8, "electronic_permittivity_tensor": [[5.34, 0, 0], [0, 5.33, 0], [0, 0, 5.31]], "born_charges_e": [{"site": "Ca1", "mean": 2.43, "tensor": [[2.62, 0, -0.05], [0, 2.01, 0], [-0.06, 0, 2.66]]}, {"site": "Ca2", "mean": 2.43, "tensor": [[2.16, 0, 0.03], [0, 2.47, 0], [0.04, 0, 2.66]]}, {"site": "Ca3", "mean": 2.24, "tensor": [[2.4, 0, -0.01], [0, 2.4, 0], [0, 0, 1.92]]}, {"site": "Sn", "mean": 3.69, "tensor": [[3.73, 0, 0.01], [0, 3.76, 0], [0.02, 0, 3.57]]}, {"site": "S1", "mean": -2.57, "tensor": [[-2.92, 0, 0.5], [0, -2.23, 0], [0.48, 0, -2.56]]}, {"site": "S2", "mean": -2.58, "tensor": [[-2.41, 0.36, -0.25], [0.26, -2.76, 0.42], [-0.25, 0.43, -2.57]]}]}, "structure": {"cell": {"a": 7.02, "b": 12.158, "c": 7.015, "beta": 109.49}, "sites": [["Ca", "2a", 0, 0, 0], ["Ca", "4g", 0, 0.3351, 0], ["Ca", "4h", 0, 0.1672, 0.5], ["Sn", "2d", 0, 0.5, 0.5], ["S", "4i", 0.2454, 0, 0.7534], ["S", "8j", 0.2462, 0.1694, 0.247]], "relaxed_in": "r²SCAN", "starting_structure": "a calculated one from the Alexandria database"}, "ground_state": {"method": "r²SCAN", "program": "dft", "energy_above_hull_meV_per_atom": 33, "magnetic_order": "none"}, "run_times": {"this_property": ["HSE06 single point (12 atoms, 3×3×3 k-mesh): 17 s on 16 vCPUs (AMD EPYC).", "HSE06 DFPT permittivity and Born charges with their ground state (12 atoms, 3×3×3 k-mesh, further k-points of its own for the field's response): 86 s on 32 vCPUs (AMD EPYC).", "Together these used 50 vCPU-minutes."]}}